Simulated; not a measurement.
{"formula": "CoAs3", "space_group": "Im-3", "property": "the optical frequencies, with the atoms that move in each", "method": {"name": "lattice dynamics at Γ, starting from the crystal as relaxed in optB86b-vdW", "program": "VASP 6.6.1", "run_in": "optB86b-vdW", "as_run": ["VASP calculated the vibrations at Γ from displacements in optB86b-vdW, for the relaxed crystal."], "in_general": "The harmonic frequencies at the zone centre of the primitive cell are calculated in the ground state's own method and magnetic order, for a metal or an insulator. They leave out the longitudinal shift, anharmonicity and the rest of the zone, so they can't show that a crystal is stable. Against 15 or more crystals' measurements, r²SCAN's and HSE06's highest frequency was typically 2 or 3% off, more if soft. Our DFT code gives the force constants, or VASP the forces on displaced atoms, from which our own scripts take them. The scripts impose the crystal's symmetry and the acoustic sum rule, and find the modes."}, "notes": ["VASP calculated the vibrations at Γ from displacements in optB86b-vdW, for the relaxed crystal."], "values": {"lowest_optical_vibration_at_Γ_in_cm⁻¹": 116, "highest_vibration_at_Γ_without_the_longitudinal_shift_in_cm⁻¹": 314}, "structure": {"cell": {"a": 8.216}, "sites": [["Co", "8c", 0.25, 0.25, 0.25], ["As", "24g", 0, 0.1517, 0.3409]], "relaxed_in": "optB86b-vdW", "starting_structure": "a measured one from the Crystallography Open Database"}, "notes_on_the_results": {"notes": ["Optical vibrations at Γ in cm⁻¹, each with the element that has the largest share of its kinetic energy: 116 (×3, 97% As), 121 (×3, 100% As), 157 (64% As), 161 (×3, 85% As), 164 (×3, 100% As), 179 (×2, 63% As), 188 (×2, 100% As), 200 (×3, 91% As), 210 (100% As), 213 (×3, 100% As), 236 (×3, 65% As), 250 (×3, 100% As), 250 (100% As), 259 (×2, 100% As), 284 (×3, 79% Co), 293 (64% Co), 298 (×3, 64% Co), 307 (×2, 63% Co), 314 (×3, 75% Co).", "Each element's frequency in cm⁻¹, if one of its atoms moved in every primitive cell, all in step, with the other atoms held, as a root mean square over sites and directions: Co 269 and As 202. The root mean square of all the frequencies at Γ, with the three acoustic ones as zero, is 221 cm⁻¹."]}, "run_times": {"this_calculation": ["VASP, optB86b-vdW forces in one displaced cell for Γ phonons, 5 runs (16 atoms, 7×7×7 k-mesh): 15 to 36 min each on 16 vCPUs, summing to 2.3 h."]}}